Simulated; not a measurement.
{"formula": "Sr5ZrTi4O15", "space_group": "P4/mmm", "property": "orbital make-up of the electronic states", "method": {"name": "r²SCAN, with Löwdin's projections of the states", "program": "our DFT code", "known_error": "In our tests on 61 crystals, our DFT code and VASP agreed within 0.05 eV on a centre and 1 point on a share nine times in ten, but another choice of orbitals often changes a share by 10 to 60% of itself, and typically moves a centre by 0.1 eV, or by 0.3 for an early metal's d and 0.7 for a metal's p."}, "notes": ["Our DFT code projects the states on free atoms' orbitals, made orthogonal by Löwdin's method, and our own script averages over energy, so counts and shares are approximate.", "A shell's centre is the mean energy of the middle 80% of its filled states, over all its element's atoms, and its marks are the means around their 10% and 90% points. Its count includes its share of the bonds, so a formally empty shell has one too.", "What a shell has below the lowest energy that is counted, as in the 2s bands of N, O and F, is left out, so its count can be short.", "Energies are from the valence-band top, and states are counted down to −12 eV. A shell may have gaps between its marks, so its centre is a mean and needn't be a level. Weight in a distant band can pull a mark far out, and the centre too.", "The shares of the highest filled and the lowest empty state are means over any states that are degenerate with them. Those within 0.3 eV can differ, since a flatter band nearby can outweigh that state.", "The rest of the states lies in shells that aren't named, such as most elements' outer s, or in no orbital, as between the atoms. Most metals' empty p shells aren't projected on, so their neighbours' counts and shares take in part of that weight.", "The empty d shell of Sr is projected on for the shares, and not for the counts.", "The d shell of Sr is wide enough to take in part of the neighbours' states, so its weight in the filled states can be too high.", "The remaining notes are on the crystal's structure and ground state.", "The gap in r²SCAN is typically 20 to 30% too narrow, by our tests."], "caution": "The crystal's structure or ground state is in some doubt; see the notes after the results.", "values": {"filled_shells": {"Zr 4d": {"electrons_per_atom": 1.8, "centre_eV": -3.36, "lower_mark_eV": -4.3, "upper_mark_eV": -1.9}, "Ti 3d": {"electrons_per_atom": 2.0, "centre_eV": -3.3, "lower_mark_eV": -4.2, "upper_mark_eV": -1.8}, "O 2p": {"electrons_per_atom": 5.1, "centre_eV": -2.21, "lower_mark_eV": -4.0, "upper_mark_eV": -0.6}}, "shares_within_0.3_eV_of_the_valence_band_top_percent": {"O 2p": 97, "Sr 4d": 2, "the rest": 1}, "shares_within_0.3_eV_of_the_conduction_band_bottom_percent": {"Ti 3d": 93, "O 2p": 3, "Sr 4d": 3, "Zr 4d": 1}, "shares_of_the_highest_filled_state_percent": {"O 2p": 99, "the rest": 1}, "shares_of_the_lowest_empty_state_percent": {"Ti 3d": 96, "Sr 4d": 4}}, "structure": {"cell": {"a": 3.969, "c": 19.724}, "sites": [["Sr", "1a", 0, 0, 0], ["Sr", "2g", 0, 0, 0.1958], ["Sr", "2g", 0, 0, 0.3911], ["Zr", "1d", 0.5, 0.5, 0.5], ["Ti", "2h", 0.5, 0.5, 0.0982], ["Ti", "2h", 0.5, 0.5, 0.2949], ["O", "1c", 0.5, 0.5, 0], ["O", "2e", 0, 0.5, 0.5], ["O", "2h", 0.5, 0.5, 0.1962], ["O", "2h", 0.5, 0.5, 0.3923], ["O", "4i", 0, 0.5, 0.0981], ["O", "4i", 0, 0.5, 0.2947]], "relaxed_in": "r²SCAN", "starting_structure": "a calculated one from the Materials Project"}, "ground_state": {"method": "r²SCAN", "program": "our DFT code", "energy_above_hull_meV_per_atom": 29, "magnetic_order": "none"}, "notes_on_the_results": {"notes": ["The remaining notes are on the crystal's structure and ground state.", "Another structure of this formula, one from the Materials Project in space group R-3m, lies 14 meV per atom below the crystal."]}, "run_times": {"this_property": ["Our DFT code, r²SCAN single point with density of states, 2 runs (25 atoms, 147 k-points, 588-point k-mesh for the density of states): 29 to 32 s each on 16 vCPUs.", "Of these, the runs added for the analysis of the shells (methods run: r²SCAN) used 7.7 vCPU-minutes.", "Of these, the runs added for the analysis of the band edges (methods run: r²SCAN) used 8.5 vCPU-minutes.", "A calculation may also rest on runs that weren't added for it."]}}